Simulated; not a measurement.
{"formula": "Nb2IrAu", "space_group": "P4/mmm", "property": "plasma frequency and Fermi velocity", "method": {"name": "r²SCAN", "program": "The DFT code and BoltzTraP2 26.3.1", "known_error": "In our tests on 28 metals, its plasma frequencies missed the measured ones by 13% in the median and were mostly too high, most of all in the magnets Fe and FeSn, at 1.7 and 2.6 times the measured."}, "notes": ["BoltzTraP2 interpolated the bands from 288 irreducible k-points. The sums over the Fermi surface are at 300 K, without spin–orbit coupling. The plasma frequency is Drude's, unscreened. All electrons are taken to have one mean free path λ, which isn't calculated. Correlations that make electrons heavier are left out."], "structure": {"cell": {"a": 2.838, "c": 8.241}, "sites": [["Nb", "2g", 0, 0, 0.2329], ["Ir", "1c", 0.5, 0.5, 0], ["Au", "1d", 0.5, 0.5, 0.5]], "relaxed_in": "r²SCAN", "starting_structure": "a calculated one from the Alexandria database"}, "values": {"plasma_frequency_eV": 6.12, "rms_fermi_velocity_1e5_m_per_s": 6.02, "resistivity_times_mean_free_path_1e-16_ohm_m2": 8.27, "lowest_plasma_frequency_eV": 4.29, "highest_plasma_frequency_eV": 6.85, "resistivity_times_mean_free_path_along_best_axis_1e-16_ohm_m2": 6.61, "resistivity_times_mean_free_path_along_worst_axis_1e-16_ohm_m2": 16.6}, "ground_state": {"method": "r²SCAN", "program": "dft", "energy_above_hull_meV_per_atom": 8, "magnetic_order": "none"}, "notes_on_the_results": {"notes": ["The plasma frequency is 6.85 eV in the ab plane and 4.29 along c, with a root mean square of 6.12. On their own k-mesh, these sums have 0.66 states per eV and atom at the Fermi level.", "The resistivity times λ is 6.61 × 10⁻¹⁶ Ω m² in the ab plane and 16.6 along c, with a harmonic mean of 8.27."]}, "run_times": {"this_property": ["r²SCAN single point with band energies, 3 runs (4 atoms, 726 k-points): from 10 s (bands at 288 k-points) to 14 s (bands at 320 k-points) on 4 vCPUs (AMD EPYC), summing to 35 s.", "BoltzTraP2, band interpolation and Boltzmann transport, 2 runs (4 atoms, 5 bands): 11 s (288 irreducible k-points) and 13 s (115 irreducible k-points) on 4 vCPUs (AMD EPYC).", "Together these used 3.9 vCPU-minutes."]}}